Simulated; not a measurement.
{"material": "monolayer Bi₂Te₃ on Zn(10-10)", "family": "contacts to monolayer semiconductors", "design": {"channel": "Bi2Te3", "contact": "Zn", "face": "(10-10)"}, "system": "monolayer Bi₂Te₃ on Zn(10-10)", "channel": "Bi₂Te₃", "contact": "Zn", "contact_structure": "hcp", "contact_face": "(10-10)", "method": "One unstrained sheet on a slab of the contact, relaxed in r²SCAN+rVV10 by our DFT code, with 0.1 eV of Gaussian smearing, from a structure that the learned potential PET-MAD had chosen and relaxed. The Fermi level and the electrostatic potential are from r²SCAN+rVV10 single points in our DFT code. The work of separation is from r²SCAN+rVV10 single points on the whole and its two parts, in our DFT code. The free sheet's HSE06 band edges, from our DFT code, with spin–orbit shifts from HSE06 runs with and without the coupling in our DFT code, are placed by the electrostatic potential at the sheet's innermost atoms. The values are the cells' weighted mean. The check against measurements used spin–orbit shifts from r²SCAN+rVV10 in VASP, and wasn't repeated with the shifts that are used here.", "check_against_measurements": {"summary": "Against published spectra of 18 monolayers on clean conductors (such as those of Bruix et al.), hole barriers were 0.20 eV off (root mean square, and 0.64 at worst), and the change from one channel to another 0.13 eV off, while three monolayer transistors' electron barriers (Xing et al. and Liu et al.) were 0.16 to 0.63 eV under the calculated ones. The change from one contact to another is much less sure: in those spectra it was 0.23 eV off, no better than predicting no change (0.20), and in devices, mostly of thicker flakes that were calculated as one sheet, it was 0.34 eV off against 0.42, a gain that rests on one laboratory's series, with only 5 of 14 large calculated changes measured at half their size or more. One more measured contact gave no result, as its relaxation didn't settle. A later comparison, with one spectrum each of MoSSe, WSSe, PtTe₂, phosphorene, arsenene and PbI₂ (such as that of Sakano et al.), was worse: their hole barriers were 0.38 eV off (0.73 for phosphorene), and a change of channel 0.41 eV, against 0.73 for predicting none. Beyond those, only the dichalcogenides of Mo and W, PtSe₂, InSe and GaSe were compared. The other properties, the metallic compounds and most of the other contacts weren't.", "properties": {"electron barrier": {"bar": "missed, with an error of 0.23 eV in a change of contact in spectra, against 0.20 for predicting no change, though it met the bar in devices and, over all the spectra, for a change of channel", "least_change_taken_as_resolved": "0.45 eV"}, "hole barrier": {"bar": "missed, with an error of 0.23 eV in a change of contact in spectra, against 0.20 for predicting no change, though it met the bar in devices and, over all the spectra, for a change of channel", "least_change_taken_as_resolved": "0.45 eV"}}, "failed": {"a barrier's change between two contacts, against spectra": "an error in a change of 0.23 eV, against a bar of 0.40 and 0.20 for predicting no change, though it beat that against devices"}}, "limits": "This is an ideal, clean and static contact to an undoped sheet, unlike a metal that is evaporated straight onto one. The free sheet's edges are moved rigidly, which leaves out the contact's screening of the gap and the mixing of their states. Barriers read from transistors can be far lower. Only pure Fe, Co and Ni have spin, and no charge density wave is looked for, though a contact's free top layer can relax into one. The sheet can shift one thin slab's work function by up to about 0.3 eV.", "caution": "Some of these results are doubtful; see the notes after them.", "definitions": "The electron barrier is the sheet's conduction edge less the Fermi level, and the hole barrier the Fermi level less its valence edge. The spacing is between the two facing planes of atoms. The work of separation parts the two without letting either relax.", "free_sheet": {"structure": "quintuple layer", "lattice_A": [4.372, 4.372], "ionisation_energy_eV": 5.577, "electron_affinity_eV": 5.139}, "values": {"electron_barrier_eV": -0.78, "hole_barrier_eV": 1.218, "work_function_of_slab_underside_eV": null, "vacuum_level_change_on_adding_sheet_eV": null, "rigid_work_of_separation_J_per_m2": null, "spacing_between_outer_planes_A": null}, "cells": [{"contact_thickness": "8 planes", "contact_strains": [0.0095, -0.0146], "area_A2": 198.65, "weight": 0.5, "values": {"electron_barrier_eV": -0.753, "hole_barrier_eV": 1.19, "work_function_of_slab_underside_eV": null, "vacuum_level_change_on_adding_sheet_eV": null, "rigid_work_of_separation_J_per_m2": null, "spacing_between_outer_planes_A": null}, "largest_force_eV_per_A": 0.008, "structure_from_learned_potential": {"cell_A": [[-2.186, 11.359, 0.0], [-17.488, 0.0, 0.0], [0.0, 0.0, 31.882]], "symbols": ["Bi", "Bi", "Te", "Te", "Te", "Bi", "Bi", "Te", "Te", "Te", "Bi", "Bi", "Te", "Te", "Te", "Bi", "Bi", "Te", "Te", "Te", "Bi", "Bi", "Te", "Te", "Te", "Bi", "Bi", "Te", "Te", "Te", "Bi", "Bi", "Te", "Te", "Te", "Bi", "Bi", "Te", "Te", "Te", "Bi", "Bi", "Te", "Te", "Te", "Bi", "Bi", "Te", "Te", "Te", "Bi", "Bi", "Te", "Te", "Te", "Bi", "Bi", "Te", "Te", "Te", "Zn", "Zn", "Zn", "Zn", "Zn", "Zn", "Zn", "Zn", "Zn", "Zn", "Zn", "Zn", "Zn", "Zn", "Zn", "Zn", "Zn", "Zn", "Zn", "Zn", "Zn", "Zn", "Zn", "Zn", "Zn", "Zn", "Zn", "Zn", "Zn", "Zn", "Zn", "Zn", "Zn", "Zn", "Zn", "Zn", "Zn", "Zn", "Zn", "Zn", "Zn", "Zn", "Zn", "Zn", "Zn", "Zn", "Zn", "Zn", "Zn", "Zn", "Zn", "Zn", "Zn", "Zn", "Zn", "Zn", "Zn", "Zn", "Zn", "Zn", "Zn", "Zn", "Zn", "Zn", "Zn", "Zn", "Zn", "Zn", "Zn", "Zn", "Zn", "Zn", "Zn", "Zn", "Zn", "Zn", "Zn", "Zn", "Zn", "Zn", "Zn", "Zn", "Zn", "Zn", "Zn", "Zn", "Zn", "Zn", "Zn", "Zn", "Zn", "Zn", "Zn", "Zn", "Zn", "Zn", "Zn", "Zn", "Zn", "Zn", "Zn", "Zn", "Zn", "Zn", "Zn", "Zn", "Zn", "Zn", "Zn", "Zn", "Zn", "Zn", "Zn", "Zn", "Zn", "Zn", "Zn", "Zn", "Zn", "Zn", "Zn", "Zn", "Zn", "Zn", "Zn", "Zn", "Zn", "Zn"], "positions_A": [[-13.395, 0.497, 23.158], [-13.403, 3.029, 19.005], [-11.222, 1.783, 21.064], [-13.415, 0.506, 17.26], [-13.403, 3.028, 24.876], [-15.587, 4.281, 23.16], [-15.608, 6.802, 19.025], [-13.402, 5.56, 21.046], [-15.584, 4.292, 17.236], [-15.588, 6.807, 24.875], [-17.774, 8.069, 23.153], [-17.772, 10.586, 19.019], [-15.583, 9.333, 21.053], [-17.782, 8.068, 17.237], [-17.78, 10.598, 24.872], [-9.034, 0.499, 23.158], [-9.025, 3.028, 19.032], [-6.846, 1.76, 21.059], [-9.029, 0.518, 17.262], [-9.033, 3.028, 24.872], [-11.212, 4.294, 23.152], [-11.198, 6.798, 19.048], [-9.017, 5.552, 21.068], [-11.206, 4.288, 17.259], [-11.212, 6.82, 24.882], [-13.399, 8.069, 23.15], [-13.398, 10.622, 19.045], [-11.225, 9.34, 21.049], [-13.4, 8.078, 17.324], [-13.403, 10.596, 24.881], [-4.656, 0.492, 23.144], [-4.672, 3.02, 19.03], [-2.471, 1.76, 21.032], [-4.654, 0.484, 17.266], [-4.657, 3.012, 24.872], [-6.838, 4.277, 23.15], [-6.843, 6.807, 18.997], [-4.658, 5.542, 21.04], [-6.858, 4.28, 17.241], [-6.848, 6.81, 24.872], [-9.028, 8.067, 23.16], [-9.024, 10.594, 19.016], [-6.841, 9.332, 21.035], [-9.028, 8.081, 17.251], [-9.029, 10.602, 24.873], [-0.281, 0.498, 23.144], [-0.255, 3.016, 19.027], [1.91, 1.756, 21.047], [-0.276, 0.499, 17.265], [-0.288, 3.026, 24.871], [-2.476, 4.275, 23.142], [-2.461, 6.818, 19.03], [-0.298, 5.546, 21.057], [-2.468, 4.287, 17.304], [-2.477, 6.802, 24.866], [-4.655, 8.068, 23.145], [-4.655, 10.572, 19.022], [-2.47, 9.338, 21.066], [-4.66, 8.064, 17.243], [-4.655, 10.59, 24.863], [0.559, 0.416, 14.377], [-0.944, 2.549, 14.139], [-2.445, 4.673, 14.43], [-6.273, 1.84, 14.156], [-3.942, 6.791, 14.218], [-7.796, 3.949, 14.324], [-11.582, 1.134, 14.172], [-5.462, 8.942, 14.276], [-9.272, 6.085, 14.166], [-13.111, 3.246, 14.134], [-6.971, 11.055, 14.377], [-10.796, 8.216, 14.184], [-14.591, 5.397, 14.235], [-12.285, 10.341, 14.177], [-16.09, 7.521, 14.16], [-17.602, 9.665, 14.179], [-2.773, 9.298, 14.153], [-4.306, 11.412, 14.153], [-3.598, 2.197, 14.17], [-9.611, 10.703, 14.126], [-5.097, 4.328, 14.18], [-8.932, 1.48, 14.344], [-14.935, 9.993, 14.159], [-6.613, 6.455, 14.124], [-10.442, 3.602, 14.315], [-14.272, 0.764, 14.351], [-8.112, 8.582, 14.34], [-11.949, 5.751, 14.181], [-15.776, 2.88, 14.239], [-13.45, 7.864, 14.454], [-17.276, 5.035, 14.175], [-1.296, 7.145, 14.247], [-18.923, 10.294, 11.825], [-0.751, 1.065, 11.825], [-2.254, 3.195, 11.825], [-6.08, 0.355, 11.825], [-3.757, 5.324, 11.825], [-7.583, 2.485, 11.825], [-13.594, 11.004, 11.825], [-5.26, 7.454, 11.825], [-9.086, 4.615, 11.825], [-12.911, 1.775, 11.825], [-6.763, 9.584, 11.825], [-10.589, 6.744, 11.825], [-14.414, 3.905, 11.825], [-12.092, 8.874, 11.825], [-15.917, 6.034, 11.825], [-17.42, 8.164, 11.825], [-2.596, 7.809, 11.823], [-4.099, 9.939, 11.823], [-3.416, 0.71, 11.823], [-9.427, 9.229, 11.823], [-4.919, 2.84, 11.823], [-8.744, 0.0, 11.823], [-14.756, 8.519, 11.823], [-6.422, 4.97, 11.823], [-10.247, 2.13, 11.823], [-16.259, 10.649, 11.823], [-7.924, 7.099, 11.823], [-11.75, 4.26, 11.823], [-15.576, 1.42, 11.823], [-13.253, 6.389, 11.823], [-17.078, 3.55, 11.823], [-1.093, 5.68, 11.823], [-18.171, 9.229, 9.435], [-19.674, 11.359, 9.435], [-1.503, 2.13, 9.435], [-7.514, 10.649, 9.435], [-3.006, 4.26, 9.435], [-6.831, 1.42, 9.435], [-12.843, 9.939, 9.435], [-4.509, 6.389, 9.435], [-8.334, 3.55, 9.435], [-12.16, 0.71, 9.435], [-6.012, 8.519, 9.435], [-9.837, 5.68, 9.435], [-13.663, 2.84, 9.435], [-11.34, 7.809, 9.435], [-15.166, 4.97, 9.435], [-16.668, 7.099, 9.435], [-1.844, 6.744, 9.434], [-3.347, 8.874, 9.434], [-4.85, 11.004, 9.434], [-8.676, 8.164, 9.434], [-4.167, 1.775, 9.434], [-10.179, 10.294, 9.434], [-14.004, 7.454, 9.434], [-5.67, 3.905, 9.434], [-9.496, 1.065, 9.434], [-15.507, 9.584, 9.434], [-7.173, 6.034, 9.434], [-10.998, 3.195, 9.434], [-14.824, 0.355, 9.434], [-12.501, 5.324, 9.434], [-16.327, 2.485, 9.434], [-17.83, 4.615, 9.434], [-17.42, 8.164, 7.002], [-18.923, 10.294, 7.002], [-0.751, 1.065, 7.002], [-6.763, 9.584, 7.002], [-2.254, 3.195, 7.002], [-6.08, 0.355, 7.002], [-12.092, 8.874, 7.002], [-3.757, 5.324, 7.002], [-7.583, 2.485, 7.002], [-13.594, 11.004, 7.002], [-5.26, 7.454, 7.002], [-9.086, 4.615, 7.002], [-12.911, 1.775, 7.002], [-10.589, 6.744, 7.002], [-14.414, 3.905, 7.002], [-15.917, 6.034, 7.002], [-18.581, 5.68, 7.0], [-2.596, 7.809, 7.0], [-4.099, 9.939, 7.0], [-7.924, 7.099, 7.0], [-3.416, 0.71, 7.0], [-9.427, 9.229, 7.0], [-13.253, 6.389, 7.0], [-4.919, 2.84, 7.0], [-10.93, 11.359, 7.0], [-14.756, 8.519, 7.0], [-6.422, 4.97, 7.0], [-10.247, 2.13, 7.0], [-16.259, 10.649, 7.0], [-11.75, 4.26, 7.0], [-15.576, 1.42, 7.0], [-17.078, 3.55, 7.0]]}, "structure_after_dft": {"cell_A": [[-2.186, 11.359, 0.0], [-17.488, 0.0, 0.0], [0.0, 0.0, 31.882]], "symbols": ["Bi", "Bi", "Te", "Te", "Te", "Bi", "Bi", "Te", "Te", "Te", "Bi", "Bi", "Te", "Te", "Te", "Bi", "Bi", "Te", "Te", "Te", "Bi", "Bi", "Te", "Te", "Te", "Bi", "Bi", "Te", "Te", "Te", "Bi", "Bi", "Te", "Te", "Te", "Bi", "Bi", "Te", "Te", "Te", "Bi", "Bi", "Te", "Te", "Te", "Bi", "Bi", "Te", "Te", "Te", "Bi", "Bi", "Te", "Te", "Te", "Bi", "Bi", "Te", "Te", "Te", "Zn", "Zn", "Zn", "Zn", "Zn", "Zn", "Zn", "Zn", "Zn", "Zn", "Zn", "Zn", "Zn", "Zn", "Zn", "Zn", "Zn", "Zn", "Zn", "Zn", "Zn", "Zn", "Zn", "Zn", "Zn", "Zn", "Zn", "Zn", "Zn", "Zn", "Zn", "Zn", "Zn", "Zn", "Zn", "Zn", "Zn", "Zn", "Zn", "Zn", "Zn", "Zn", "Zn", "Zn", "Zn", "Zn", "Zn", "Zn", "Zn", "Zn", "Zn", "Zn", "Zn", "Zn", "Zn", "Zn", "Zn", "Zn", "Zn", "Zn", "Zn", "Zn", "Zn", "Zn", "Zn", "Zn", "Zn", "Zn", "Zn", "Zn", "Zn", "Zn", "Zn", "Zn", "Zn", "Zn", "Zn", "Zn", "Zn", "Zn", "Zn", "Zn", "Zn", "Zn", "Zn", "Zn", "Zn", "Zn", "Zn", "Zn", "Zn", "Zn", "Zn", "Zn", "Zn", "Zn", "Zn", "Zn", "Zn", "Zn", "Zn", "Zn", "Zn", "Zn", "Zn", "Zn", "Zn", "Zn", "Zn", "Zn", "Zn", "Zn", "Zn", "Zn", "Zn", "Zn", "Zn", "Zn", "Zn", "Zn", "Zn", "Zn", "Zn", "Zn", "Zn", "Zn", "Zn", "Zn"], "positions_A": [[-13.402, 0.494, 23.168], [-13.405, 3.021, 19.047], [-11.222, 1.751, 21.105], [-13.423, 0.501, 17.302], [-13.403, 3.021, 24.882], [-15.586, 4.284, 23.168], [-15.599, 6.804, 19.057], [-13.398, 5.546, 21.1], [-15.586, 4.283, 17.292], [-15.586, 6.808, 24.881], [-17.773, 8.071, 23.167], [-17.778, 10.593, 19.063], [-15.583, 9.329, 21.107], [-17.778, 8.069, 17.297], [-17.777, 10.594, 24.882], [-9.032, 0.496, 23.166], [-9.031, 3.021, 19.073], [-6.837, 1.759, 21.106], [-9.029, 0.516, 17.302], [-9.03, 3.018, 24.881], [-11.216, 4.286, 23.167], [-11.208, 6.799, 19.062], [-9.029, 5.55, 21.111], [-11.205, 4.275, 17.303], [-11.214, 6.806, 24.881], [-13.404, 8.069, 23.159], [-13.401, 10.606, 19.056], [-11.222, 9.332, 21.096], [-13.401, 8.06, 17.322], [-13.402, 10.592, 24.881], [-4.656, 0.497, 23.161], [-4.67, 3.023, 19.055], [-2.473, 1.76, 21.099], [-4.656, 0.477, 17.301], [-4.656, 3.018, 24.881], [-6.843, 4.282, 23.166], [-6.848, 6.811, 19.046], [-4.662, 5.535, 21.099], [-6.863, 4.276, 17.3], [-6.847, 6.808, 24.881], [-9.032, 8.07, 23.168], [-9.026, 10.594, 19.05], [-6.842, 9.331, 21.094], [-9.021, 8.078, 17.295], [-9.03, 10.596, 24.88], [-0.288, 0.5, 23.165], [-0.271, 3.02, 19.054], [1.9, 1.762, 21.101], [-0.269, 0.494, 17.304], [-0.287, 3.023, 24.879], [-2.476, 4.28, 23.161], [-2.467, 6.818, 19.066], [-0.287, 5.546, 21.101], [-2.47, 4.299, 17.319], [-2.474, 6.804, 24.879], [-4.657, 8.068, 23.168], [-4.659, 10.584, 19.058], [-2.473, 9.332, 21.113], [-4.663, 8.071, 17.299], [-4.657, 10.59, 24.88], [0.562, 0.402, 14.247], [-0.934, 2.538, 14.112], [-2.44, 4.662, 14.302], [-6.268, 1.827, 14.12], [-3.942, 6.786, 14.154], [-7.781, 3.95, 14.221], [-11.586, 1.121, 14.13], [-5.449, 8.928, 14.191], [-9.27, 6.08, 14.129], [-13.104, 3.24, 14.115], [-6.96, 11.049, 14.255], [-10.784, 8.213, 14.136], [-14.588, 5.381, 14.161], [-12.281, 10.338, 14.133], [-16.098, 7.503, 14.131], [-17.598, 9.643, 14.145], [-2.774, 9.283, 14.124], [-4.296, 11.404, 14.124], [-3.594, 2.184, 14.126], [-9.608, 10.695, 14.114], [-5.097, 4.314, 14.135], [-8.924, 1.472, 14.219], [-14.942, 9.984, 14.122], [-6.605, 6.443, 14.114], [-10.436, 3.593, 14.206], [-14.266, 0.758, 14.236], [-8.105, 8.57, 14.218], [-11.936, 5.736, 14.138], [-15.768, 2.88, 14.167], [-13.447, 7.856, 14.312], [-17.269, 5.023, 14.134], [-1.291, 7.141, 14.167], [-18.923, 10.294, 11.798], [-0.751, 1.065, 11.798], [-2.254, 3.195, 11.798], [-6.08, 0.355, 11.798], [-3.757, 5.324, 11.798], [-7.583, 2.485, 11.798], [-13.594, 11.004, 11.798], [-5.26, 7.454, 11.798], [-9.086, 4.615, 11.798], [-12.911, 1.775, 11.798], [-6.763, 9.584, 11.798], [-10.589, 6.744, 11.798], [-14.414, 3.905, 11.798], [-12.092, 8.874, 11.798], [-15.917, 6.034, 11.798], [-17.42, 8.164, 11.798], [-2.596, 7.809, 11.798], [-4.099, 9.939, 11.798], [-3.416, 0.71, 11.798], [-9.427, 9.229, 11.798], [-4.919, 2.84, 11.798], [-8.744, 0.0, 11.798], [-14.756, 8.519, 11.798], [-6.422, 4.97, 11.798], [-10.247, 2.13, 11.798], [-16.259, 10.649, 11.798], [-7.924, 7.099, 11.798], [-11.75, 4.26, 11.798], [-15.576, 1.42, 11.798], [-13.253, 6.389, 11.798], [-17.078, 3.55, 11.798], [-1.093, 5.68, 11.798], [-18.171, 9.229, 9.436], [-19.674, 11.359, 9.436], [-1.503, 2.13, 9.436], [-7.514, 10.649, 9.436], [-3.006, 4.26, 9.436], [-6.831, 1.42, 9.436], [-12.843, 9.939, 9.436], [-4.509, 6.389, 9.436], [-8.334, 3.55, 9.436], [-12.16, 0.71, 9.436], [-6.012, 8.519, 9.436], [-9.837, 5.68, 9.436], [-13.663, 2.84, 9.436], [-11.34, 7.809, 9.436], [-15.166, 4.97, 9.436], [-16.668, 7.099, 9.436], [-1.844, 6.744, 9.436], [-3.347, 8.874, 9.436], [-4.85, 11.004, 9.436], [-8.676, 8.164, 9.436], [-4.167, 1.775, 9.436], [-10.179, 10.294, 9.436], [-14.004, 7.454, 9.436], [-5.67, 3.905, 9.436], [-9.496, 1.065, 9.436], [-15.507, 9.584, 9.436], [-7.173, 6.034, 9.436], [-10.998, 3.195, 9.436], [-14.824, 0.355, 9.436], [-12.501, 5.324, 9.436], [-16.327, 2.485, 9.436], [-17.83, 4.615, 9.436], [-17.42, 8.164, 7.032], [-18.923, 10.294, 7.032], [-0.751, 1.065, 7.032], [-6.763, 9.584, 7.032], [-2.254, 3.195, 7.032], [-6.08, 0.355, 7.032], [-12.092, 8.874, 7.032], [-3.757, 5.324, 7.032], [-7.583, 2.485, 7.032], [-13.594, 11.004, 7.032], [-5.26, 7.454, 7.032], [-9.086, 4.615, 7.032], [-12.911, 1.775, 7.032], [-10.589, 6.744, 7.032], [-14.414, 3.905, 7.032], [-15.917, 6.034, 7.032], [-18.581, 5.68, 7.032], [-2.596, 7.809, 7.032], [-4.099, 9.939, 7.032], [-7.924, 7.099, 7.032], [-3.416, 0.71, 7.032], [-9.427, 9.229, 7.032], [-13.253, 6.389, 7.032], [-4.919, 2.84, 7.032], [-10.93, 11.359, 7.032], [-14.756, 8.519, 7.032], [-6.422, 4.97, 7.032], [-10.247, 2.13, 7.032], [-16.259, 10.649, 7.032], [-11.75, 4.26, 7.032], [-15.576, 1.42, 7.032], [-17.078, 3.55, 7.032]]}}, {"contact_thickness": "10 planes", "contact_strains": [0.0095, -0.0146], "area_A2": 198.65, "weight": 0.5, "values": {"electron_barrier_eV": -0.807, "hole_barrier_eV": 1.245, "work_function_of_slab_underside_eV": null, "vacuum_level_change_on_adding_sheet_eV": null, "rigid_work_of_separation_J_per_m2": null, "spacing_between_outer_planes_A": null}, "largest_force_eV_per_A": 0.018, "structure_from_learned_potential": {"cell_A": [[-2.186, 11.359, 0.0], [-17.488, 0.0, 0.0], [0.0, 0.0, 34.215]], "symbols": ["Bi", "Bi", "Te", "Te", "Te", "Bi", "Bi", "Te", "Te", "Te", "Bi", "Bi", "Te", "Te", "Te", "Bi", "Bi", "Te", "Te", "Te", "Bi", "Bi", "Te", "Te", "Te", "Bi", "Bi", "Te", "Te", "Te", "Bi", "Bi", "Te", "Te", "Te", "Bi", "Bi", "Te", "Te", "Te", "Bi", "Bi", "Te", "Te", "Te", "Bi", "Bi", "Te", "Te", "Te", "Bi", "Bi", "Te", "Te", "Te", "Bi", "Bi", "Te", "Te", "Te", "Zn", "Zn", "Zn", "Zn", "Zn", "Zn", "Zn", "Zn", "Zn", "Zn", "Zn", "Zn", "Zn", "Zn", "Zn", "Zn", "Zn", "Zn", "Zn", "Zn", "Zn", "Zn", "Zn", "Zn", "Zn", "Zn", "Zn", "Zn", "Zn", "Zn", "Zn", "Zn", "Zn", "Zn", "Zn", "Zn", "Zn", "Zn", "Zn", "Zn", "Zn", "Zn", "Zn", "Zn", "Zn", "Zn", "Zn", "Zn", "Zn", "Zn", "Zn", "Zn", "Zn", "Zn", "Zn", "Zn", "Zn", "Zn", "Zn", "Zn", "Zn", "Zn", "Zn", "Zn", "Zn", "Zn", "Zn", "Zn", "Zn", "Zn", "Zn", "Zn", "Zn", "Zn", "Zn", "Zn", "Zn", "Zn", "Zn", "Zn", "Zn", "Zn", "Zn", "Zn", "Zn", "Zn", "Zn", "Zn", "Zn", "Zn", "Zn", "Zn", "Zn", "Zn", "Zn", "Zn", "Zn", "Zn", "Zn", "Zn", "Zn", "Zn", "Zn", "Zn", "Zn", "Zn", "Zn", "Zn", "Zn", "Zn", "Zn", "Zn", "Zn", "Zn", "Zn", "Zn", "Zn", "Zn", "Zn", "Zn", "Zn", "Zn", "Zn", "Zn", "Zn", "Zn", "Zn", "Zn", "Zn", "Zn", "Zn", "Zn", "Zn", "Zn", "Zn", "Zn", "Zn", "Zn", "Zn", "Zn", "Zn", "Zn", "Zn", "Zn", "Zn", "Zn", "Zn", "Zn", "Zn", "Zn", "Zn", "Zn", "Zn", "Zn", "Zn", "Zn", "Zn", "Zn", "Zn", "Zn"], "positions_A": [[-13.415, 0.45, 25.481], [-13.428, 2.981, 21.332], [-11.241, 1.732, 23.382], [-13.445, 0.454, 19.591], [-13.418, 2.978, 27.202], [-15.605, 4.239, 25.495], [-15.635, 6.756, 21.358], [-13.42, 5.509, 23.367], [-15.612, 4.246, 19.567], [-15.604, 6.767, 27.207], [-17.793, 8.029, 25.492], [-17.797, 10.544, 21.357], [-15.602, 9.287, 23.38], [-17.808, 8.026, 19.57], [-17.795, 10.562, 27.208], [-9.055, 0.458, 25.477], [-9.042, 2.984, 21.36], [-6.865, 1.722, 23.394], [-9.047, 0.472, 19.59], [-9.054, 2.979, 27.2], [-11.232, 4.247, 25.476], [-11.217, 6.751, 21.373], [-9.036, 5.51, 23.394], [-11.226, 4.236, 19.587], [-11.235, 6.771, 27.198], [-13.422, 8.025, 25.469], [-13.418, 10.574, 21.37], [-11.242, 9.292, 23.369], [-13.425, 8.027, 19.655], [-13.421, 10.546, 27.201], [-4.675, 0.461, 25.482], [-4.689, 2.988, 21.374], [-2.492, 1.733, 23.381], [-4.667, 0.457, 19.603], [-4.68, 2.98, 27.215], [-6.859, 4.242, 25.486], [-6.855, 6.772, 21.338], [-4.679, 5.512, 23.387], [-6.871, 4.248, 19.579], [-6.872, 6.775, 27.208], [-9.048, 8.031, 25.487], [-9.038, 10.555, 21.346], [-6.864, 9.298, 23.377], [-9.039, 8.041, 19.586], [-9.054, 10.564, 27.2], [-0.3, 0.461, 25.488], [-0.278, 2.98, 21.367], [1.89, 1.715, 23.382], [-0.299, 0.465, 19.606], [-0.304, 2.995, 27.215], [-2.494, 4.243, 25.492], [-2.481, 6.79, 21.38], [-0.318, 5.509, 23.4], [-2.487, 4.263, 19.649], [-2.496, 6.776, 27.212], [-4.676, 8.038, 25.492], [-4.677, 10.542, 21.368], [-2.493, 9.31, 23.415], [-4.672, 8.039, 19.586], [-4.676, 10.562, 27.209], [0.553, 0.416, 16.723], [-0.946, 2.549, 16.469], [-2.451, 4.669, 16.779], [-6.277, 1.834, 16.496], [-3.945, 6.789, 16.562], [-7.796, 3.946, 16.668], [-11.59, 1.134, 16.511], [-5.465, 8.938, 16.615], [-9.277, 6.077, 16.508], [-13.12, 3.244, 16.468], [-6.971, 11.051, 16.721], [-10.8, 8.214, 16.524], [-14.595, 5.4, 16.561], [-12.29, 10.339, 16.519], [-16.096, 7.523, 16.501], [-17.603, 9.668, 16.514], [-2.774, 9.296, 16.492], [-4.307, 11.411, 16.492], [-3.601, 2.195, 16.508], [-9.611, 10.701, 16.469], [-5.097, 4.326, 16.521], [-8.938, 1.479, 16.679], [-14.938, 9.995, 16.498], [-6.614, 6.451, 16.467], [-10.448, 3.601, 16.665], [-14.278, 0.766, 16.704], [-8.116, 8.575, 16.678], [-11.954, 5.751, 16.512], [-15.781, 2.881, 16.595], [-13.455, 7.866, 16.8], [-17.282, 5.036, 16.509], [-1.3, 7.144, 16.6], [-18.923, 10.294, 14.166], [-0.751, 1.065, 14.166], [-2.254, 3.195, 14.166], [-6.08, 0.355, 14.166], [-3.757, 5.324, 14.166], [-7.583, 2.485, 14.166], [-13.594, 11.004, 14.166], [-5.26, 7.454, 14.166], [-9.086, 4.615, 14.166], [-12.911, 1.775, 14.166], [-6.763, 9.584, 14.166], [-10.589, 6.744, 14.166], [-14.414, 3.905, 14.166], [-12.092, 8.874, 14.166], [-15.917, 6.034, 14.166], [-17.42, 8.164, 14.166], [-2.596, 7.809, 14.168], [-4.099, 9.939, 14.168], [-3.416, 0.71, 14.168], [-9.427, 9.229, 14.168], [-4.919, 2.84, 14.168], [-8.744, 0.0, 14.168], [-14.756, 8.519, 14.168], [-6.422, 4.97, 14.168], [-10.247, 2.13, 14.168], [-16.259, 10.649, 14.168], [-7.924, 7.099, 14.168], [-11.75, 4.26, 14.168], [-15.576, 1.42, 14.168], [-13.253, 6.389, 14.168], [-17.078, 3.55, 14.168], [-1.093, 5.68, 14.168], [-18.171, 9.229, 11.789], [-19.674, 11.359, 11.789], [-1.503, 2.13, 11.789], [-7.514, 10.649, 11.789], [-3.006, 4.26, 11.789], [-6.831, 1.42, 11.789], [-12.843, 9.939, 11.789], [-4.509, 6.389, 11.789], [-8.334, 3.55, 11.789], [-12.16, 0.71, 11.789], [-6.012, 8.519, 11.789], [-9.837, 5.68, 11.789], [-13.663, 2.84, 11.789], [-11.34, 7.809, 11.789], [-15.166, 4.97, 11.789], [-16.668, 7.099, 11.789], [-1.844, 6.744, 11.793], [-3.347, 8.874, 11.793], [-4.85, 11.004, 11.793], [-8.676, 8.164, 11.793], [-4.167, 1.775, 11.793], [-10.179, 10.294, 11.793], [-14.004, 7.454, 11.793], [-5.67, 3.905, 11.793], [-9.496, 1.065, 11.793], [-15.507, 9.584, 11.793], [-7.173, 6.034, 11.793], [-10.998, 3.195, 11.793], [-14.824, 0.355, 11.793], [-12.501, 5.324, 11.793], [-16.327, 2.485, 11.793], [-17.83, 4.615, 11.793], [-17.42, 8.164, 9.43], [-18.923, 10.294, 9.43], [-0.751, 1.065, 9.43], [-6.763, 9.584, 9.43], [-2.254, 3.195, 9.43], [-6.08, 0.355, 9.43], [-12.092, 8.874, 9.43], [-3.757, 5.324, 9.43], [-7.583, 2.485, 9.43], [-13.594, 11.004, 9.43], [-5.26, 7.454, 9.43], [-9.086, 4.615, 9.43], [-12.911, 1.775, 9.43], [-10.589, 6.744, 9.43], [-14.414, 3.905, 9.43], [-15.917, 6.034, 9.43], [-18.581, 5.68, 9.434], [-2.596, 7.809, 9.434], [-4.099, 9.939, 9.434], [-7.924, 7.099, 9.434], [-3.416, 0.71, 9.434], [-9.427, 9.229, 9.434], [-13.253, 6.389, 9.434], [-4.919, 2.84, 9.434], [-10.93, 11.359, 9.434], [-14.756, 8.519, 9.434], [-6.422, 4.97, 9.434], [-10.247, 2.13, 9.434], [-16.259, 10.649, 9.434], [-11.75, 4.26, 9.434], [-15.576, 1.42, 9.434], [-17.078, 3.55, 9.434], [-16.668, 7.099, 7.0], [-18.171, 9.229, 7.0], [-19.674, 11.359, 7.0], [-6.012, 8.519, 7.0], [-1.503, 2.13, 7.0], [-7.514, 10.649, 7.0], [-11.34, 7.809, 7.0], [-3.006, 4.26, 7.0], [-6.831, 1.42, 7.0], [-12.843, 9.939, 7.0], [-4.509, 6.389, 7.0], [-8.334, 3.55, 7.0], [-12.16, 0.71, 7.0], [-9.837, 5.68, 7.0], [-13.663, 2.84, 7.0], [-15.166, 4.97, 7.0], [-17.83, 4.615, 7.005], [-1.844, 6.744, 7.005], [-3.347, 8.874, 7.005], [-7.173, 6.034, 7.005], [-4.85, 11.004, 7.005], [-8.676, 8.164, 7.005], [-12.501, 5.324, 7.005], [-4.167, 1.775, 7.005], [-10.179, 10.294, 7.005], [-14.004, 7.454, 7.005], [-5.67, 3.905, 7.005], [-9.496, 1.065, 7.005], [-15.507, 9.584, 7.005], [-10.998, 3.195, 7.005], [-14.824, 0.355, 7.005], [-16.327, 2.485, 7.005]]}, "structure_after_dft": {"cell_A": [[-2.186, 11.359, 0.0], [-17.488, 0.0, 0.0], [0.0, 0.0, 34.215]], "symbols": ["Bi", "Bi", "Te", "Te", "Te", "Bi", "Bi", "Te", "Te", "Te", "Bi", "Bi", "Te", "Te", "Te", "Bi", "Bi", "Te", "Te", "Te", "Bi", "Bi", "Te", "Te", "Te", "Bi", "Bi", "Te", "Te", "Te", "Bi", "Bi", "Te", "Te", "Te", "Bi", "Bi", "Te", "Te", "Te", "Bi", "Bi", "Te", "Te", "Te", "Bi", "Bi", "Te", "Te", "Te", "Bi", "Bi", "Te", "Te", "Te", "Bi", "Bi", "Te", "Te", "Te", "Zn", "Zn", "Zn", "Zn", "Zn", "Zn", "Zn", "Zn", "Zn", "Zn", "Zn", "Zn", "Zn", "Zn", "Zn", "Zn", "Zn", "Zn", "Zn", "Zn", "Zn", "Zn", "Zn", "Zn", "Zn", "Zn", "Zn", "Zn", "Zn", "Zn", "Zn", "Zn", "Zn", "Zn", "Zn", "Zn", "Zn", "Zn", "Zn", "Zn", "Zn", "Zn", "Zn", "Zn", "Zn", "Zn", "Zn", "Zn", "Zn", "Zn", "Zn", "Zn", "Zn", "Zn", "Zn", "Zn", "Zn", "Zn", "Zn", "Zn", "Zn", "Zn", "Zn", "Zn", "Zn", "Zn", "Zn", "Zn", "Zn", "Zn", "Zn", "Zn", "Zn", "Zn", "Zn", "Zn", "Zn", "Zn", "Zn", "Zn", "Zn", "Zn", "Zn", "Zn", "Zn", "Zn", "Zn", "Zn", "Zn", "Zn", "Zn", "Zn", "Zn", "Zn", "Zn", "Zn", "Zn", "Zn", "Zn", "Zn", "Zn", "Zn", "Zn", "Zn", "Zn", "Zn", "Zn", "Zn", "Zn", "Zn", "Zn", "Zn", "Zn", "Zn", "Zn", "Zn", "Zn", "Zn", "Zn", "Zn", "Zn", "Zn", "Zn", "Zn", "Zn", "Zn", "Zn", "Zn", "Zn", "Zn", "Zn", "Zn", "Zn", "Zn", "Zn", "Zn", "Zn", "Zn", "Zn", "Zn", "Zn", "Zn", "Zn", "Zn", "Zn", "Zn", "Zn", "Zn", "Zn", "Zn", "Zn", "Zn", "Zn", "Zn", "Zn", "Zn", "Zn", "Zn", "Zn", "Zn"], "positions_A": [[-13.421, 0.453, 25.466], [-13.427, 2.98, 21.346], [-11.242, 1.712, 23.403], [-13.444, 0.462, 19.597], [-13.422, 2.98, 27.179], [-15.606, 4.244, 25.466], [-15.623, 6.764, 21.355], [-13.418, 5.506, 23.395], [-15.604, 4.24, 19.586], [-15.604, 6.767, 27.178], [-17.793, 8.031, 25.465], [-17.801, 10.555, 21.358], [-15.602, 9.288, 23.402], [-17.802, 8.026, 19.591], [-17.796, 10.554, 27.18], [-9.052, 0.457, 25.465], [-9.051, 2.983, 21.372], [-6.855, 1.719, 23.406], [-9.048, 0.477, 19.597], [-9.051, 2.979, 27.179], [-11.236, 4.247, 25.465], [-11.226, 6.76, 21.361], [-9.049, 5.512, 23.408], [-11.222, 4.233, 19.602], [-11.234, 6.766, 27.178], [-13.424, 8.029, 25.455], [-13.421, 10.57, 21.357], [-11.242, 9.294, 23.392], [-13.42, 8.022, 19.626], [-13.422, 10.551, 27.178], [-4.674, 0.459, 25.46], [-4.692, 2.987, 21.357], [-2.493, 1.722, 23.395], [-4.674, 0.438, 19.602], [-4.676, 2.98, 27.18], [-6.862, 4.242, 25.465], [-6.87, 6.774, 21.341], [-4.683, 5.497, 23.398], [-6.884, 4.239, 19.597], [-6.867, 6.769, 27.18], [-9.051, 8.03, 25.467], [-9.047, 10.555, 21.346], [-6.862, 9.292, 23.393], [-9.041, 8.04, 19.588], [-9.048, 10.558, 27.177], [-0.308, 0.461, 25.465], [-0.29, 2.982, 21.35], [1.88, 1.72, 23.395], [-0.289, 0.454, 19.599], [-0.306, 2.985, 27.178], [-2.497, 4.241, 25.459], [-2.488, 6.78, 21.366], [-0.306, 5.506, 23.398], [-2.49, 4.262, 19.62], [-2.493, 6.765, 27.177], [-4.677, 8.03, 25.466], [-4.68, 10.544, 21.359], [-2.493, 9.293, 23.413], [-4.684, 8.033, 19.596], [-4.675, 10.551, 27.179], [0.562, 0.409, 16.578], [-0.935, 2.542, 16.43], [-2.442, 4.666, 16.64], [-6.27, 1.831, 16.439], [-3.942, 6.79, 16.478], [-7.781, 3.956, 16.558], [-11.585, 1.128, 16.449], [-5.451, 8.933, 16.52], [-9.273, 6.082, 16.45], [-13.105, 3.244, 16.436], [-6.962, 11.054, 16.596], [-10.787, 8.218, 16.459], [-14.59, 5.386, 16.481], [-12.283, 10.342, 16.456], [-16.099, 7.509, 16.45], [-17.599, 9.65, 16.459], [-2.775, 9.287, 16.443], [-4.298, 11.407, 16.449], [-3.595, 2.187, 16.448], [-9.609, 10.701, 16.436], [-5.097, 4.319, 16.457], [-8.925, 1.48, 16.549], [-14.942, 9.989, 16.445], [-6.606, 6.447, 16.434], [-10.436, 3.601, 16.545], [-14.266, 0.766, 16.572], [-8.105, 8.576, 16.544], [-11.938, 5.741, 16.46], [-15.77, 2.888, 16.51], [-13.45, 7.861, 16.658], [-17.273, 5.03, 16.453], [-1.291, 7.148, 16.518], [-18.923, 10.294, 14.132], [-0.751, 1.065, 14.132], [-2.254, 3.195, 14.132], [-6.08, 0.355, 14.132], [-3.757, 5.324, 14.132], [-7.583, 2.485, 14.132], [-13.594, 11.004, 14.132], [-5.26, 7.454, 14.132], [-9.086, 4.615, 14.132], [-12.911, 1.775, 14.132], [-6.763, 9.584, 14.132], [-10.589, 6.744, 14.132], [-14.414, 3.905, 14.132], [-12.092, 8.874, 14.132], [-15.917, 6.034, 14.132], [-17.42, 8.164, 14.132], [-2.596, 7.809, 14.134], [-4.099, 9.939, 14.134], [-3.416, 0.71, 14.134], [-9.427, 9.229, 14.134], [-4.919, 2.84, 14.134], [-8.744, 0.0, 14.134], [-14.756, 8.519, 14.134], [-6.422, 4.97, 14.134], [-10.247, 2.13, 14.134], [-16.259, 10.649, 14.134], [-7.924, 7.099, 14.134], [-11.75, 4.26, 14.134], [-15.576, 1.42, 14.134], [-13.253, 6.389, 14.134], [-17.078, 3.55, 14.134], [-1.093, 5.68, 14.134], [-18.171, 9.229, 11.798], [-19.674, 11.359, 11.798], [-1.503, 2.13, 11.798], [-7.514, 10.649, 11.798], [-3.006, 4.26, 11.798], [-6.831, 1.42, 11.798], [-12.843, 9.939, 11.798], [-4.509, 6.389, 11.798], [-8.334, 3.55, 11.798], [-12.16, 0.71, 11.798], [-6.012, 8.519, 11.798], [-9.837, 5.68, 11.798], [-13.663, 2.84, 11.798], [-11.34, 7.809, 11.798], [-15.166, 4.97, 11.798], [-16.668, 7.099, 11.798], [-1.844, 6.744, 11.799], [-3.347, 8.874, 11.799], [-4.85, 11.004, 11.799], [-8.676, 8.164, 11.799], [-4.167, 1.775, 11.799], [-10.179, 10.294, 11.799], [-14.004, 7.454, 11.799], [-5.67, 3.905, 11.799], [-9.496, 1.065, 11.799], [-15.507, 9.584, 11.799], [-7.173, 6.034, 11.799], [-10.998, 3.195, 11.799], [-14.824, 0.355, 11.799], [-12.501, 5.324, 11.799], [-16.327, 2.485, 11.799], [-17.83, 4.615, 11.799], [-17.42, 8.164, 9.475], [-18.923, 10.294, 9.475], [-0.751, 1.065, 9.475], [-6.763, 9.584, 9.475], [-2.254, 3.195, 9.475], [-6.08, 0.355, 9.475], [-12.092, 8.874, 9.475], [-3.757, 5.324, 9.475], [-7.583, 2.485, 9.475], [-13.594, 11.004, 9.475], [-5.26, 7.454, 9.475], [-9.086, 4.615, 9.475], [-12.911, 1.775, 9.475], [-10.589, 6.744, 9.475], [-14.414, 3.905, 9.475], [-15.917, 6.034, 9.475], [-18.581, 5.68, 9.476], [-2.596, 7.809, 9.476], [-4.099, 9.939, 9.476], [-7.924, 7.099, 9.476], [-3.416, 0.71, 9.476], [-9.427, 9.229, 9.476], [-13.253, 6.389, 9.476], [-4.919, 2.84, 9.476], [-10.93, 11.359, 9.476], [-14.756, 8.519, 9.476], [-6.422, 4.97, 9.476], [-10.247, 2.13, 9.476], [-16.259, 10.649, 9.476], [-11.75, 4.26, 9.476], [-15.576, 1.42, 9.476], [-17.078, 3.55, 9.476], [-16.668, 7.099, 7.073], [-18.171, 9.229, 7.073], [-19.674, 11.359, 7.073], [-6.012, 8.519, 7.073], [-1.503, 2.13, 7.073], [-7.514, 10.649, 7.073], [-11.34, 7.809, 7.073], [-3.006, 4.26, 7.073], [-6.831, 1.42, 7.073], [-12.843, 9.939, 7.073], [-4.509, 6.389, 7.073], [-8.334, 3.55, 7.073], [-12.16, 0.71, 7.073], [-9.837, 5.68, 7.073], [-13.663, 2.84, 7.073], [-15.166, 4.97, 7.073], [-17.83, 4.615, 7.075], [-1.844, 6.744, 7.075], [-3.347, 8.874, 7.075], [-7.173, 6.034, 7.075], [-4.85, 11.004, 7.075], [-8.676, 8.164, 7.075], [-12.501, 5.324, 7.075], [-4.167, 1.775, 7.075], [-10.179, 10.294, 7.075], [-14.004, 7.454, 7.075], [-5.67, 3.905, 7.075], [-9.496, 1.065, 7.075], [-15.507, 9.584, 7.075], [-10.998, 3.195, 7.075], [-14.824, 0.355, 7.075], [-16.327, 2.485, 7.075]]}}], "notes_on_the_results": {"why_null": "Values of work_function_of_slab_underside_eV, vacuum_level_change_on_adding_sheet_eV, rigid_work_of_separation_J_per_m2 and spacing_between_outer_planes_A that aren't known to be sound are left out.", "notes": ["in the first cell, the slab no longer has its crystal's structure, since two of its planes that were built 0.75 Å apart are now nearly level (0.00 Å apart)", "in the first cell, the learned potential slid the contact's top layer out of its crystal's stacking, and DFT left it 0.7 Å out without trying the crystal's own, so the barriers include any change that this makes in the contact", "in the second cell, the slab no longer has its crystal's structure, since two of its planes that were built 0.75 Å apart are now nearly level (0.00 Å apart)", "in the second cell, the learned potential slid the contact's top layer out of its crystal's stacking, and DFT left it 0.7 Å out without trying the crystal's own, so the barriers include any change that this makes in the contact", "in the slab's own method the sheet's conduction edge lies at +0.01 eV from the Fermi level, so with 0.1 eV of smearing electrons enter that band and hold the Fermi level there; the electron barrier uses HSE06's edge with its spin–orbit shift, which lies at −0.79 eV from that one", "a negative electron barrier means that there is none, and its size is overstated, by up to 0.79 eV, since in the slab's own method, which has no spin–orbit coupling, that band begins to fill so much later"]}, "run_times": ["starting structure from the learned potential PET-MAD, 2 runs (188 to 220 atoms): 141 s each on 16 vCPUs (AMD EPYC).", "r²SCAN+rVV10 relaxation in our DFT code, 2 runs (188 to 220 atoms): 3,880 to 4,915 s each on 60 vCPUs (Intel Xeon).", "r²SCAN+rVV10 single point in our DFT code, 2 runs (188 to 220 atoms): 367 to 398 s each on 60 vCPUs (AMD EPYC, Intel Xeon).", "r²SCAN+rVV10 single points on the whole and its two parts in our DFT code, 2 runs (188 to 220 atoms): 535 to 634 s each on 60 vCPUs (AMD EPYC, Intel Xeon).", "HSE06 run on the free sheet of Bi₂Te₃ for its spin–orbit shifts, without the coupling, started from r²SCAN, in our DFT code (5 atoms): 61 s on 16 vCPUs (Intel Xeon).", "HSE06 run on the free sheet of Bi₂Te₃ for its spin–orbit shifts, with the coupling, started from r²SCAN, in our DFT code (5 atoms): 1,877 s on 16 vCPUs (Intel Xeon)."]}